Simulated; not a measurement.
{"formula": "Mg6NiIn3", "space_group": "Pnnm", "property": "electric field gradients and quadrupole couplings", "method": {"name": "r²SCAN", "program": "our DFT code", "known_error": "In our tests on 74 crystals, 83 quadrupole couplings of various elements lay typically 10% from the measured ones, and within 25% four times in five, though small ones can be far off."}, "notes": ["The gradients are for atoms at rest. Vzz is the tensor's principal value of largest size. A coupling is the size of eQVzz/h, for the isotope's tabulated quadrupole moment Q (Stone, IAEA, INDC(NDS)-0833, 2021). A site's number counts its element's sites in the structure's order.", "Spin–orbit coupling is left out, which can move the gradients at and beside In. In our tests it moved some heavy elements' by next to nothing, and Bi's in Bi₂Se₃ by over half.", "The gradient at Ni is less sure than the known error says. In our repeats of gradients over 0.3 × 10²¹ V/m² that passed our other checks, our DFT code's and VASP's sizes differed by over a quarter at 17 of 48 sites of Ni and 12 of 44 of Ir, against 4% of all others."], "caution": "Some of these results are doubtful; see the notes after them.", "values": {"sites": {"Mg1": {"Vzz_1e21_V_per_m2": -0.93, "asymmetry": 0.51, "isotope": "25Mg", "quadrupole_coupling_size_MHz": 4.49, "highest_NQR_line_MHz": 1.29}, "Mg2": {"Vzz_1e21_V_per_m2": -1.07, "asymmetry": 0.36, "isotope": "25Mg", "quadrupole_coupling_size_MHz": 5.13, "highest_NQR_line_MHz": 1.5}, "Mg3": {"Vzz_1e21_V_per_m2": 1.6, "asymmetry": 0.62, "isotope": "25Mg", "quadrupole_coupling_size_MHz": 7.71, "highest_NQR_line_MHz": 2.17}, "Ni": {"Vzz_1e21_V_per_m2": 2.7, "asymmetry": 0.06, "isotope": "61Ni", "quadrupole_coupling_size_MHz": 10.6, "highest_NQR_line_MHz": 5.29}, "In1": {"Vzz_1e21_V_per_m2": -8.86, "asymmetry": 0.3, "Vzz_axis": "at 57° to its shortest bond (to Mg)", "isotope": "115In", "quadrupole_coupling_size_MHz": 165, "highest_NQR_line_MHz": 27.4}, "In2": {"Vzz_1e21_V_per_m2": 7.18, "asymmetry": 0.27, "Vzz_axis": "along b (towards a neighbouring Mg)", "isotope": "115In", "quadrupole_coupling_size_MHz": 134, "highest_NQR_line_MHz": 22.2}}}, "structure": {"cell": {"a": 8.526, "b": 11.12, "c": 4.55}, "sites": [["Mg", "4g", 0.0189, 0.2307, 0], ["Mg", "4g", 0.2868, 0.8858, 0], ["Mg", "4g", 0.3531, 0.5594, 0], ["Ni", "2a", 0, 0, 0], ["In", "2c", 0, 0.5, 0], ["In", "4g", 0.3434, 0.1681, 0]], "relaxed_in": "r²SCAN", "starting_structure": "a calculated one from the Alexandria database"}, "ground_state": {"method": "r²SCAN", "program": "our DFT code", "energy_above_hull_meV_per_atom": 95, "magnetic_order": "none"}, "notes_on_the_results": {"notes": ["By Löwdin's projections, In1's p orbital along the axis of Vzz holds 1.28 electrons, and the two across it 0.86 each on average; In2's p orbital along the axis of Vzz holds 0.98 electrons, and the two across it 1.09 each on average. These counts move charge from anions to cations, so they compare only between sites with like neighbours, and to about 0.03 electron. In our tests such counts followed large changes of a gradient, but not always those of about 10%.", "At Mg1, Mg2, Mg3 and Ni, a coarser mesh of k-points may change the gradient by up to a quarter, or by 0.04 × 10²¹ V/m² where it is small."]}, "run_times": {"this_property": ["Our DFT code, r²SCAN single point with electric field gradients, 2 runs (20 atoms): 11 s (216 k-points) and 25 s (420 k-points) on 16 vCPUs (AMD EPYC).", "Our DFT code, r²SCAN single point (20 atoms, 216 k-points): 36 s on 16 vCPUs (Intel Xeon).", "Together these used 19 vCPU-minutes."]}}